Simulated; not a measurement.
{"formula": "KTl2SbCl6", "space_group": "R3", "property": "Bader charges", "method": {"name": "r²SCAN+rVV10, with Bader's analysis of the density", "program": "our DFT code", "known_error": "In our tests on over 100 crystals, our DFT code's and VASP's mean charges of an element differed by 0.01 e in the median, and by about 0.3 e at most, in perchlorates, where our DFT code's match a calculation with all the electrons."}, "notes": ["A Bader charge is not an oxidation state: in a salt it's usually smaller, and in an alloy it also counts how the atoms share the space.", "Our own script averages the atoms' charges, and gives any maximum of the density on a bond between two like atoms of a non-metal or metalloid to those atoms.", "The values leave out spin–orbit coupling.", "The remaining notes are on the crystal's structure and ground state.", "Without spin–orbit coupling, the gap in r²SCAN+rVV10 of a halide of Tl or Pb is typically about 10% too narrow.", "With spin–orbit coupling a gap in r²SCAN+rVV10 is usually too narrow, so it needn't be nearer the real one than the gap without."], "caution": "The crystal's structure or ground state is in some doubt; see the notes after the results.", "values": {"mean_charges_e": {"K": 0.85, "Tl": 0.77, "Sb": 1.72, "Cl": -0.68}, "mean_basin_volumes_Å3": {"K": 20.6, "Tl": 34.6, "Sb": 19.2, "Cl": 33.7}}, "structure": {"cell": {"a": 7.883, "c": 17.391}, "sites": [["K", "3a", 0, 0, 0], ["Tl", "3a", 0, 0, 0.2358], ["Tl", "3a", 0, 0, 0.7524], ["Sb", "3a", 0, 0, 0.5142], ["Cl", "9b", 0.033, 0.761, 0.6066], ["Cl", "9b", 0.0643, 0.3308, 0.1079]], "relaxed_in": "r²SCAN+rVV10", "starting_structure": "a calculated one from the Alexandria database"}, "ground_state": {"method": "r²SCAN+rVV10", "program": "our DFT code", "energy_above_hull_meV_per_atom": 47, "magnetic_order": "none"}, "notes_on_the_results": {"notes": ["The remaining notes are on the crystal's structure and ground state.", "The crystal's relaxation moved far from the starting structure."]}, "run_times": {"this_property": ["Our DFT code, r²SCAN+rVV10 single point with Bader charges (10 atoms, 5×5×5 k-mesh): 21 s on 4 vCPUs (AMD EPYC)."]}}